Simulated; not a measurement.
{"formula": "TiV3N4", "space_group": "Pm-3m", "property": "dilute substitutional solute", "of": {"solute": "Mg"}, "method": {"name": "r²SCAN supercell, relaxed in a fixed cell and corrected for its strain", "program": "dft", "known_error": "In pure non-magnetic metals, plain r²SCAN missed 22 measured heats of solution by 0.13 eV on average and up to 0.5, 32 changes of volume by 0.6 Å³ and up to 3.8, with transition metals' the worst, and 18 bindings with a vacancy by 0.07 eV and up to 0.2, and all three heats at saturation were 0.3 to 0.7 eV too high; no compound was checked; no magnet was checked in this functional."}, "notes": ["One atom of Mg took the place of one of V or Ti or N in an antiferromagnetic supercell of 96 atoms that repeats every 10.2 Å, and the atoms were relaxed in the fixed cell. Each of four unlike sites was calculated.", "No site between the atoms was calculated. Each relaxation kept its starting symmetry, so a lower form with less would have been missed. Zero-point motion and the entropy of vibrations are left out.", "An element's sites are numbered in the order in which the structure lists them.", "The remaining notes are on the crystal's structure and ground state.", "r²SCAN can give a metal moments that are too large, or that the real one lacks, and can choose the wrong order."], "caution": "The crystal's structure or ground state is in some doubt; see the notes after the results.", "structure": {"cell": {"a": 4.18}, "sites": [["Ti", "1a", 0, 0, 0], ["V", "3c", 0, 0.5, 0.5], ["N", "1b", 0.5, 0.5, 0.5], ["N", "3d", 0.5, 0, 0]], "relaxed_in": "r²SCAN", "starting_structure": "an ordered model of a disordered alloy, made by putting other elements into a structure from the Materials Project or the Crystallography Open Database and relaxing it with the learned potential PET-OMat"}, "values": {"replaces": "V", "heat_of_solution_from_its_element_eV": -1.77, "chemical_potential_of_the_replaced_atom_for_that_heat_from_its_element_eV": -1.68, "heat_of_solution_at_saturation_eV": -0.21, "change_of_volume_Å3_per_solute_atom": 0.0}, "ground_state": {"method": "r²SCAN", "program": "dft", "energy_above_hull_meV_per_atom": 70, "magnetic_order": "antiferromagnetic"}, "notes_on_the_results": {"notes": ["Its heat of solution on V is −1.77 eV, counted from hcp Mg (space group P6_3/mmc), so dissolving it gives off heat. That is for the growth of the host that favours the solute most, with a chemical potential, counted from the element at 0 K, of −1.68 eV for V, in equilibrium with N₂ gas at 1000 K and 1 bar and solid TiN from the Materials Project. It would be −1.29 eV on Ti, 6.85 eV on N1 and 7.61 eV on N2, in the growth that favours each. So those differences aren't site preferences. In a growth in which the host is poorest in V, the Mg prefers the site of V to that of Ti by 0.48 eV. In a growth in which the host is poorest in Ti, the Mg prefers the site of V to that of Ti by 0.48 eV. In a growth in which the host is poorest in N, the Mg prefers the site of V to that of Ti by 0.48 eV. At saturation the heat on V is −0.21 eV, with chemical potentials, counted from the elements at 0 K, of −1.56 eV for Mg and −1.68 eV for V, in equilibrium with solid VN from the Materials Project and solid MgTi₅N₆ from Alexandria. That heat depends on how stable solid MgTi₅N₆ really is, for which only a predicted structure was used. With little or no cost even then, it may dissolve far beyond the dilute limit, or form a compound that isn't listed. The host lies 70 meV per atom above its competing phases, which set the chemical potentials. Its own atoms' are on average that much higher, and one element's may be several times that, which would shift the heats.", "Relaxing moves the nearest atoms: 6 N by 0.03 Å outwards on average. By the cell's stress and the host's bulk modulus, each atom of Mg would hardly change the crystal's volume, by 0.0 Å³. The Mg itself has next to no moment. The cell has a net moment of 1.11 μB.", "The remaining notes are on the crystal's structure and ground state.", "In its magnetic order, a distortion strains the crystal by up to 0.5%, which is averaged out in the structure that is given."]}, "run_times": {"this_property": ["Choice of a supercell: 2 s on 16 vCPUs (AMD EPYC).", "r²SCAN single point, 7 runs (spin-polarised): from 46 s (16 atoms, 1,080 k-points) to 12 min (96 atoms, 180 k-points) on 16 vCPUs (AMD EPYC), summing to 46 min.", "r²SCAN single point, 4 runs (96 atoms, 180 k-points, spin-polarised): 9.4 to 11 min each on 32 vCPUs (AMD EPYC), summing to 41 min.", "r²SCAN relaxation in a fixed cell, 8 runs (96 atoms, 3×3×3 k-mesh, spin-polarised): from 3.3 min (5 steps) to 14 min (12 steps) on 16 vCPUs (AMD EPYC), summing to 73 min.", "Together these used 54 vCPU-hours.", "Its runs, timed or not, include those on the perfect crystal, but not any shared ones behind its elements' energies and its competing phases."]}}